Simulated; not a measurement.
{"formula": "V3Ge", "space_group": "Pm-3n", "property": "relaxed structure and ground state", "method": {"name": "PBE", "program": "dft", "in_general": "The crystal is relaxed with density functional theory in a plane-wave PAW code, using PBE, a GGA functional, with spin. DFT starts from a learned potential's guess (PET-MAD or PET-OMat) where that lies near the starting structure, and from the starting structure too where the guess goes far. A few collinear magnetic orders are tried wherever a moment survives, and the relaxation keeps the starting symmetry unless such an order lowers it. All this is at 0 K, for perfectly ordered crystals, without zero-point energy, spin–orbit coupling, a Hubbard U or long-range dispersion forces."}, "values": {"volume_Å3_per_atom": 13.5, "density_g_per_cm3": 6.93, "formation_energy_eV_per_atom": -0.334, "band_gap_eV": 0.0, "magnetic_order": "none"}, "structure": {"cell": {"a": 4.763}, "sites": [["V", "6c", 0.25, 0, 0.5], ["Ge", "2a", 0, 0, 0]], "relaxed_in": "PBE", "starting_structure": "a measured one from the Crystallography Open Database", "before_relaxation": {"space_group": "Pm-3n", "cell": {"a": 4.775}, "sites": [["V", "6c", 0.25, 0, 0.5], ["Ge", "2a", 0, 0, 0]]}}, "measured": ["Measured at an unlisted temperature: a = 4.775 Å (Soviet Physics - Solid State (New York) 20, 2090, 1978; COD 1538974). The relaxed volume is 0.8% smaller."], "notes_on_the_results": {"notes": ["Relaxed V₃Ge: space group Pm-3n, 8 atoms in the primitive cell, 13.50 Å³ per atom, 6.93 g/cm³", "Neighbours: V has 10 V (2 at 2.38 and 8 at 2.92 Å) and 4 Ge at 2.66 Å. Ge has 12 V at 2.66 Å [icosahedron].", "Formation energy: −0.334 eV per atom, from bcc V (space group Im-3m) and Ge (space group Fd-3m).", "Magnetism: no moments. No lower state came from starting with parallel or opposed spins. The first, coarse run had moments, which died in the relaxation.", "Band gap (PBE): none, so it is a metal. The density of states at the Fermi level, averaged over about 0.1 eV, is 1.81 per eV per atom."]}, "run_times": {"this_calculation": ["PBE single point, 11 runs: from 3 s (8 atoms, 500 k-points, light settings) to 94 s (16 atoms, 250 k-points, spin-polarised, light settings) on 4 vCPUs (Intel Xeon), summing to 5.4 min.", "PBE single point (16 atoms, 6×6×6 k-mesh, spin-polarised, light settings): 26 s on 16 vCPUs (AMD EPYC).", "PBE relaxation, 2 runs (8 atoms, 500 k-points, spin-polarised, 4 steps): 45 to 46 s each on 4 vCPUs (Intel Xeon).", "PBE single point with band energies, 2 runs (8 atoms, 500 k-points, bands at 85 k-points): 9 to 14 s each on 4 vCPUs (Intel Xeon).", "Together these used 36 vCPU-minutes."]}}